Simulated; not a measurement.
{"formula": "W3MoS8", "space_group": "P-6m2", "property": "surface energy and band edges", "of": {"face": "(0 0 0 1)", "terminations": ["S, with Mo at 1.56 Å beneath it as cut", "S, with W at 1.56 Å, S at 3.12 Å, S at 6.24 Å, W at 7.81 Å, S at 9.37 Å, S at 12.49 Å and W at 14.05 Å beneath it as cut"]}, "method": {"name": "r²SCAN+rVV10 on a slab, with HSE06 for the band edges that are marked so", "program": "dft", "known_error": "In our tests on ten faces, ionisation energies were on average 0.4 eV off in HSE06 and 0.8 in r²SCAN, and up to 1.1 and 1.7 too low (MgO), and seven faces' affinities 0.3 and 0.4 eV off on average, and up to 0.9 and 1.2; the surface energy is untested."}, "notes": ["Layers, chains or molecules can stay where they began, with forces under the limit, so the outer atoms' moves are unsure.", "The cut breaks no bond between nearest neighbours.", "The slab's two sides differ, so its energy and stress are their means, and any pair of numbers is in the order of the terminations.", "The slab is bare and stoichiometric. A learned potential (PET-OMat) chose its cut, and r²SCAN+rVV10 relaxed it from the crystal's own positions, with its middle held. A reconstruction may have been missed.", "The values leave out spin–orbit coupling."], "caution": "The crystal's structure or ground state is in some doubt; see the notes after the results.", "structure": {"cell": {"a": 3.171, "c": 24.954}, "sites": [["W", "1a", 0, 0, 0], ["W", "2h", "1/3", "2/3", 0.2503], ["Mo", "1b", 0, 0, 0.5], ["S", "2g", 0, 0, 0.1876], ["S", "2g", 0, 0, 0.3129], ["S", "2h", "1/3", "2/3", 0.0626], ["S", "2h", "1/3", "2/3", 0.4376]], "relaxed_in": "r²SCAN+rVV10", "starting_structure": "a calculated one from the Alexandria database", "slab": {"atoms": 24, "thickness_A": 49.9, "surface_cell": {"a": 3.17, "b": 3.17, "gamma": 120.0}}}, "values": {"mean_surface_energy_J_per_m2": 0.2, "cleavage_energy_meV_per_A2": 24.7, "ionisation_energy_eV": [5.35, 5.31], "electron_affinity_eV": [4.4, 4.37], "ionisation_energy_hse06_eV": [5.53, 5.5], "electron_affinity_hse06_eV": [4.22, 4.2], "mean_tensile_surface_stress_averaged_over_directions_N_per_m": 0.0, "outer_atoms_move_out_from_slab_middle_A": [{"S": 0.0}, {"S": 0.0}]}, "ground_state": {"method": "r²SCAN+rVV10", "program": "dft", "energy_above_hull_meV_per_atom": 0, "magnetic_order": "none"}, "notes_on_the_results": {"notes": ["Another cut of this face gives 0.2 J/m², as the mean of its two sides.", "The remaining notes are on the crystal's structure and ground state.", "The crystal's relaxation began in space group P3m1 with 12 atoms in the primitive cell, and ended within 0.03 Å of the higher symmetry of space group P-6m2.", "At its size, the gap in r²SCAN+rVV10 is typically 20 to 40% too narrow, by our tests, and can be under half the real one."]}, "run_times": {"this_property": ["The learned potential PET-OMat, first guess at the structure, which DFT may not use (12 atoms): 8 s on 4 vCPUs (AMD EPYC).", "The learned potential PET-OMat, screening and relaxations of candidate slabs, 2 runs: 2.7 min (at most 200 atoms, 1 face) and 7.2 min (at most 128 atoms, 14 faces) on 16 vCPUs (AMD EPYC).", "r²SCAN+rVV10 single point, 3 runs (24 atoms, 81 k-points, cell with vacuum): 11 to 12 s each on 16 vCPUs (AMD EPYC), summing to 34 s.", "r²SCAN+rVV10 single point, 5 runs (12 atoms): from 7 s (36 k-points, cell with vacuum) to 13 s (162 k-points) on 4 vCPUs (AMD EPYC), summing to 45 s.", "r²SCAN+rVV10 relaxation in a fixed cell, 4 runs (49 k-points, cell with vacuum, 2 steps): from 6 s (12 atoms) to 11 s (24 atoms) on 16 vCPUs (AMD EPYC), summing to 30 s.", "r²SCAN+rVV10 single point with band energies, 2 runs (24 atoms, 81 k-points, bands at 19 k-points, cell with vacuum): 18 to 22 s each on 16 vCPUs (AMD EPYC).", "r²SCAN+rVV10 single point with band energies (12 atoms, 162 k-points, bands at 1 k-point): 14 s on 4 vCPUs (AMD EPYC).", "HSE06 single point with band energies (12 atoms, 162 k-points, bands at 1 k-point): 53 s on 16 vCPUs (AMD EPYC).", "HSE06 single point, 3 runs (12 atoms): from 30 s (36 k-points, cell with vacuum) to 70 s (162 k-points) on 16 vCPUs (AMD EPYC), summing to 2.2 min.", "Together these used 4.0 vCPU-hours.", "These runs were for 2 cuts of its faces together."]}}